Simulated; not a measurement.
{"series": "Permittivity and gap: a (111) superlattice of perovskite SrTiO₃ and CaZrO₃, stress-free", "what_changes": "the number of planes of each", "about": "These values are gathered from the members' own records, and the series may have further members that aren't given here. A pair of members is compared in the methods that have both. The methods disagree on it if two put it in opposite orders, each by more than any stated margin, and it's otherwise too close to tell if one is within that margin. Signs are counted likewise. A percentage is null where the mean size is within the margin. Agreement between methods doesn't show that they're right.", "quantities": [{"quantity": "1000 over the mean static permittivity", "methods_and_checks": [{"for": ["SrTiO₃ alone"], "about": "DFT in VASP at 0 K, in small ordered cells, from structures that the learned potential PET-MAD proposed. Each functional has its own relaxations. A ferroelectric cell's permittivity is that of one frozen domain. So a dopant or strain that makes it more polar can lower it here, and yet raise it at room temperature, by bringing the Curie point nearer. No such permittivity has a check against measurements. Of the checks against measurements that bear on such cells, r²SCAN+rVV10 passed 2 and missed 2, as the members' records say. Undoped SrTiO₃ is slightly ferroelectric here in r²SCAN+rVV10 and PBEsol, but not in the LDA, so a change that undoes this can raise its permittivity. The real crystal isn't polar even when cold, because of its ions' quantum motion, which is left out here."}, {"for": ["3 and 1", "1 and 1", "2 and 2"], "about": "DFT in VASP at 0 K, in small ordered cells, from structures that the learned potential PET-MAD proposed. Each functional has its own relaxations. A ferroelectric cell's permittivity is that of one frozen domain. So a dopant or strain that makes it more polar can lower it here, and yet raise it at room temperature, by bringing the Curie point nearer. No such permittivity has a check against measurements. Of the checks against measurements that bear on such cells, r²SCAN+rVV10 passed 2 and missed 2, as the members' records say. None was of a superlattice. Undoped SrTiO₃ is slightly ferroelectric here in r²SCAN+rVV10 and PBEsol, but not in the LDA, so a change that undoes this can raise its permittivity. The real crystal isn't polar even when cold, because of its ions' quantum motion, which is left out here."}], "members": [{"member": "SrTiO₃ alone", "note": "By formal charges, its ions' shifts give a polarisation in µC/cm² of 8.6 in r²SCAN+rVV10, 13.5 in PBEsol and 0 in the LDA. Its own record lists a doubt.", "r²SCAN+rVV10": 1.5, "PBEsol": 3.1, "LDA": 1.5}, {"member": "3 and 1", "note": "By formal charges, its ions' shifts give a polarisation in µC/cm² of 19.7 in r²SCAN+rVV10, 23 in PBEsol and 21.6 in the LDA. Its own record lists a doubt.", "r²SCAN+rVV10": 13.8, "PBEsol": 14.6, "LDA": 16.0}, {"member": "1 and 1", "note": "By formal charges, its ions' shifts give a polarisation in µC/cm² of 2.9 in r²SCAN+rVV10, 3.2 in PBEsol and 3.1 in the LDA. Its own record lists a doubt.", "r²SCAN+rVV10": 17.1, "PBEsol": 15.2, "LDA": 19.1}, {"member": "2 and 2", "note": "By formal charges, its ions' shifts give a polarisation in µC/cm² of 30.2 in r²SCAN+rVV10, 32.7 in PBEsol and 32.9 in the LDA. Its own record lists a doubt.", "r²SCAN+rVV10": 25.7, "PBEsol": 25.3, "LDA": 28.6}], "agreement": {"margin": 0.4, "all methods": {"on_each_member's_sign": {"agree": 4, "disagree": 0}, "on_each_pair's_order": {"agree": 6, "disagree": 0}}, "PBEsol against r²SCAN+rVV10": {"on_each_member's_sign": {"agree": 4, "disagree": 0}, "on_each_pair's_order": {"agree": 6, "disagree": 0}, "mean_difference": 0.025, "mean_absolute_difference_as_percent_of_the_mean_size": 8.1, "mean_absolute_difference_in_changes_between_members_as_percent_of_their_mean_size": 15.4}, "LDA against r²SCAN+rVV10": {"on_each_member's_sign": {"agree": 4, "disagree": 0}, "on_each_pair's_order": {"agree": 6, "disagree": 0}, "mean_difference": 1.78, "mean_absolute_difference_as_percent_of_the_mean_size": 12.2, "mean_absolute_difference_in_changes_between_members_as_percent_of_their_mean_size": 11.7}}}, {"quantity": "the gap, in eV", "methods_and_checks": [{"for": ["SrTiO₃ alone"], "about": "DFT in VASP at 0 K, in small ordered cells, from structures that the learned potential PET-MAD proposed. Each functional has its own relaxations, but for the hybrids and any G₀W₀, which are on the r²SCAN+rVV10 structures. Of the checks against measurements that bear on such cells, HSE06 passed 1 and missed none, as the members' records say."}, {"for": ["3 and 1", "1 and 1", "2 and 2"], "about": "DFT in VASP at 0 K, in small ordered cells, from structures that the learned potential PET-MAD proposed. Each functional has its own relaxations, but for the hybrids and any G₀W₀, which are on the r²SCAN+rVV10 structures. Of the checks against measurements that bear on such cells, HSE06 passed 1 and missed none, as the members' records say. None was of a superlattice."}], "members": [{"member": "SrTiO₃ alone", "note": "Its own record lists a doubt.", "r²SCAN+rVV10": 2.38, "PBEsol": 2.12, "LDA": 1.98, "HSE06": 3.49, "dielectric-dependent hybrid": 3.42}, {"member": "3 and 1", "note": "Its own record lists a doubt.", "r²SCAN+rVV10": 3.0, "PBEsol": 2.64, "LDA": 2.62, "HSE06": 4.15, "dielectric-dependent hybrid": 4.22}, {"member": "1 and 1", "note": "Its own record lists a doubt.", "r²SCAN+rVV10": 3.36, "PBEsol": 2.93, "LDA": 2.95, "HSE06": 4.52, "dielectric-dependent hybrid": 4.67}, {"member": "2 and 2", "note": "Its own record lists a doubt.", "r²SCAN+rVV10": 3.48, "PBEsol": 3.09, "LDA": 3.1, "HSE06": 4.66, "dielectric-dependent hybrid": 4.88}], "agreement": {"margin": 0.02, "all methods": {"on_each_member's_sign": {"agree": 4, "disagree": 0}, "on_each_pair's_order": {"agree": 6, "disagree": 0}}, "PBEsol against r²SCAN+rVV10": {"on_each_member's_sign": {"agree": 4, "disagree": 0}, "on_each_pair's_order": {"agree": 6, "disagree": 0}, "mean_difference": -0.36, "mean_absolute_difference_as_percent_of_the_mean_size": 11.8, "mean_absolute_difference_in_changes_between_members_as_percent_of_their_mean_size": 14.8}, "LDA against r²SCAN+rVV10": {"on_each_member's_sign": {"agree": 4, "disagree": 0}, "on_each_pair's_order": {"agree": 6, "disagree": 0}, "mean_difference": -0.392, "mean_absolute_difference_as_percent_of_the_mean_size": 12.8, "mean_absolute_difference_in_changes_between_members_as_percent_of_their_mean_size": 3.0}, "HSE06 against r²SCAN+rVV10": {"on_each_member's_sign": {"agree": 4, "disagree": 0}, "on_each_pair's_order": {"agree": 6, "disagree": 0}, "mean_difference": 1.15, "mean_absolute_difference_as_percent_of_the_mean_size": 37.6, "mean_absolute_difference_in_changes_between_members_as_percent_of_their_mean_size": 6.0}, "dielectric-dependent hybrid against r²SCAN+rVV10": {"on_each_member's_sign": {"agree": 4, "disagree": 0}, "on_each_pair's_order": {"agree": 6, "disagree": 0}, "mean_difference": 1.24, "mean_absolute_difference_as_percent_of_the_mean_size": 40.7, "mean_absolute_difference_in_changes_between_members_as_percent_of_their_mean_size": 32.0}}}, {"quantity": "1000 over the static permittivity normal to the layers", "methods_and_checks": ["DFT in VASP at 0 K, in small ordered cells, from structures that the learned potential PET-MAD proposed. Each functional has its own relaxations. A ferroelectric cell's permittivity is that of one frozen domain. So a dopant or strain that makes it more polar can lower it here, and yet raise it at room temperature, by bringing the Curie point nearer. No such permittivity has a check against measurements. Of the checks against measurements that bear on such cells, r²SCAN+rVV10 passed 2 and missed 2, as the members' records say. None was of a superlattice. Undoped SrTiO₃ is slightly ferroelectric here in r²SCAN+rVV10 and PBEsol, but not in the LDA, so a change that undoes this can raise its permittivity. The real crystal isn't polar even when cold, because of its ions' quantum motion, which is left out here."], "members": [{"member": "3 and 1", "note": "By formal charges, its ions' shifts give a polarisation in µC/cm² of 19.7 in r²SCAN+rVV10, 23 in PBEsol and 21.6 in the LDA. Its own record lists a doubt.", "r²SCAN+rVV10": 15.1, "PBEsol": 16.2, "LDA": 16.3}, {"member": "1 and 1", "note": "By formal charges, its ions' shifts give a polarisation in µC/cm² of 2.9 in r²SCAN+rVV10, 3.2 in PBEsol and 3.1 in the LDA. Its own record lists a doubt.", "r²SCAN+rVV10": 17.6, "PBEsol": 15.6, "LDA": 19.5}, {"member": "2 and 2", "note": "By formal charges, its ions' shifts give a polarisation in µC/cm² of 30.2 in r²SCAN+rVV10, 32.7 in PBEsol and 32.9 in the LDA. Its own record lists a doubt.", "r²SCAN+rVV10": 26.7, "PBEsol": 26.6, "LDA": 29.1}], "agreement": {"margin": 0.4, "all methods": {"on_each_member's_sign": {"agree": 3, "disagree": 0}, "on_each_pair's_order": {"agree": 2, "disagree": 1}}, "PBEsol against r²SCAN+rVV10": {"on_each_member's_sign": {"agree": 3, "disagree": 0}, "on_each_pair's_order": {"agree": 2, "disagree": 1}, "mean_difference": -0.333, "mean_absolute_difference_as_percent_of_the_mean_size": 5.4, "mean_absolute_difference_in_changes_between_members_as_percent_of_their_mean_size": 26.7}, "LDA against r²SCAN+rVV10": {"on_each_member's_sign": {"agree": 3, "disagree": 0}, "on_each_pair's_order": {"agree": 3, "disagree": 0}, "mean_difference": 1.83, "mean_absolute_difference_as_percent_of_the_mean_size": 9.3, "mean_absolute_difference_in_changes_between_members_as_percent_of_their_mean_size": 10.3}}}, {"quantity": "the permittivity between fields of ±1 MV/cm normal to the layers", "methods_and_checks": ["DFT in VASP at 0 K, in small ordered cells, from structures that the learned potential PET-MAD proposed. Each functional has its own relaxations. Of the checks against measurements that bear on such cells, r²SCAN+rVV10 passed none and missed 1, as the members' records say. None was of a superlattice."], "members": [{"member": "3 and 1", "note": "Its own record lists a doubt.", "r²SCAN+rVV10": 69.2, "PBEsol": 63.8, "LDA": 63.4}, {"member": "1 and 1", "note": "Its own record lists a doubt.", "r²SCAN+rVV10": 56.3, "PBEsol": 63.4, "LDA": 51.0}, {"member": "2 and 2", "note": "Its own record lists a doubt.", "r²SCAN+rVV10": 37.4, "PBEsol": 37.7, "LDA": 34.4}], "agreement": {"margin": 1.9, "all methods": {"on_each_member's_sign": {"agree": 3, "disagree": 0}, "on_each_pair's_order": {"agree": 2, "disagree": 0, "too_close_to_tell": 1}}, "PBEsol against r²SCAN+rVV10": {"on_each_member's_sign": {"agree": 3, "disagree": 0}, "on_each_pair's_order": {"agree": 2, "disagree": 0, "too_close_to_tell": 1}, "mean_difference": 0.667, "mean_absolute_difference_as_percent_of_the_mean_size": 7.9, "mean_absolute_difference_in_changes_between_members_as_percent_of_their_mean_size": 39.3}, "LDA against r²SCAN+rVV10": {"on_each_member's_sign": {"agree": 3, "disagree": 0}, "on_each_pair's_order": {"agree": 3, "disagree": 0}, "mean_difference": -4.7, "mean_absolute_difference_as_percent_of_the_mean_size": 8.7, "mean_absolute_difference_in_changes_between_members_as_percent_of_their_mean_size": 8.8}}}]}